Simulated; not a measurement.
{"formula": "K4SrP2S8", "space_group": "Ibam", "property": "electric field gradients and quadrupole couplings", "method": {"name": "r²SCAN+rVV10", "program": "dft", "known_error": "In our tests on 74 crystals, 83 quadrupole couplings of various elements lay typically 10% from the measured ones, and within 25% four times in five, though small ones can be far off."}, "notes": ["The gradients are for atoms at rest. Vzz is the tensor's principal value of largest size. A coupling is the size of eQVzz/h, for the isotope's tabulated quadrupole moment Q (Stone, IAEA, INDC(NDS)-0833, 2021). A site's number counts its element's sites in the structure's order.", "The remaining notes are on the crystal's structure and ground state.", "The gap in r²SCAN+rVV10 is typically 20 to 30% too narrow, by our tests."], "values": {"sites": {"K1": {"Vzz_1e21_V_per_m2": 1.84, "asymmetry": 0.48, "Vzz_axis": "along b", "isotope": "39K", "quadrupole_coupling_size_MHz": 2.69, "highest_NQR_line_MHz": 1.39}, "K2": {"Vzz_1e21_V_per_m2": 1.02, "asymmetry": 0.24, "Vzz_axis": "along b", "isotope": "39K", "quadrupole_coupling_size_MHz": 1.49, "highest_NQR_line_MHz": 0.754}, "Sr": {"Vzz_1e21_V_per_m2": 1.59, "asymmetry": 0.28, "isotope": "87Sr", "quadrupole_coupling_size_MHz": 11.7, "highest_NQR_line_MHz": 1.94}, "P": {"Vzz_1e21_V_per_m2": 1.32, "asymmetry": 0.46}, "S1": {"Vzz_1e21_V_per_m2": 17.6, "asymmetry": 0.13, "isotope": "33S", "quadrupole_coupling_size_MHz": 29.5, "highest_NQR_line_MHz": 14.8}, "S2": {"Vzz_1e21_V_per_m2": 18.8, "asymmetry": 0.04, "isotope": "33S", "quadrupole_coupling_size_MHz": 31.6, "highest_NQR_line_MHz": 15.8}, "S3": {"Vzz_1e21_V_per_m2": 18.0, "asymmetry": 0.04, "isotope": "33S", "quadrupole_coupling_size_MHz": 30.3, "highest_NQR_line_MHz": 15.1}}}, "structure": {"cell": {"a": 8.764, "b": 18.059, "c": 9.697}, "sites": [["K", "8g", 0, 0.244, 0.25], ["K", "8j", 0.1246, 0.4179, 0], ["Sr", "4a", 0, 0, 0.25], ["P", "8j", 0.207, 0.1298, 0], ["S", "8j", 0.0233, 0.8932, 0], ["S", "8j", 0.2468, 0.2405, 0], ["S", "16k", 0.1987, 0.4185, 0.3299]], "relaxed_in": "r²SCAN+rVV10", "starting_structure": "a guess, made by putting other elements into another crystal's structure, and relaxing or resizing it with learned potentials"}, "ground_state": {"method": "r²SCAN+rVV10", "program": "dft", "energy_above_hull_meV_per_atom": 0, "magnetic_order": "none"}, "run_times": {"this_property": ["r²SCAN+rVV10 single point with electric field gradients (30 atoms, 48 k-points): 14 s on 16 vCPUs (AMD EPYC)."]}}